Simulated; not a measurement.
{"formula": "K3NpTi2Te6", "space_group": "C2/m", "property": "refractive index and optical absorption", "method": {"name": "r²SCAN+rVV10 by independent particles, moved to HSE06's gap, without excitons, local fields, phonons or spin–orbit coupling", "program": "dft", "known_error": "In our test on PbTe, whose gap spin–orbit coupling nearly closes, this method falsely made it a solar cell of 28% efficiency."}, "notes": ["Spin–orbit coupling, which is left out, splits a partly filled f shell, and may change the gap and this spectrum markedly.", "HSE06 can hold up moments and open a false gap in a compound that is really a metal, as many with one d electron or a mixed valence are.", "The onsets share the error of HSE06's gap. We have no test on such magnets, and in our tests on four magnetic dioxides of actinides HSE06 missed the measured gap by 0.3 eV on average.", "Coordinates of k are in the reciprocal axes of the conventional cell.", "The remaining notes are on the crystal's structure and ground state.", "A partly filled 5f shell has several states in r²SCAN, and a calculation can end in one that is up to 0.1 eV per atom above the lowest, with another gap and another ranking of the magnetic orders.", "The ground state's moments on neptunium are the spins alone, without the orbital moments that spin–orbit coupling brings. The real moments on neptunium, and their order, may be quite different, or they may vanish.", "r²SCAN+rVV10 can choose the wrong magnetic order, or give one to a crystal that really has none."], "caution": "Some of these results are doubtful; see the notes after them.", "values": {"refractive_index_at_long_wavelengths": 2.9, "electronic_permittivity": 8.43, "refractive_index_at_589_nm": 2.16, "refractive_index_at_589_nm_by_polarisation": {"at 32° from b": 1.85, "at 32° from a": 2.36, "perpendicular to the ab plane": 2.61}, "birefringence_at_long_wavelengths": 0.902, "birefringence_at_589_nm": 0.763, "abbe_number": null, "onset_of_direct_absorption_at_1_per_μm_eV": 1.33, "onset_above_band_gap_eV": 0.47, "onset_of_direct_absorption_at_10_per_μm_eV": 1.46, "direct_absorption_at_589_nm_per_μm": 18, "efficiency_of_an_ideal_solar_cell_0.5_μm_thick_by_direct_absorption_percent": 18.1}, "structure": {"cell": {"a": 7.465, "b": 12.879, "c": 8.461, "beta": 107.35}, "sites": [["K", "2a", 0, 0, 0], ["K", "4g", 0, 0.3413, 0], ["Np", "2d", 0, 0.5, 0.5], ["Ti", "4h", 0, 0.1678, 0.5], ["Te", "4i", 0.209, 0, 0.699], ["Te", "8j", 0.2444, 0.3204, 0.7012]], "relaxed_in": "r²SCAN+rVV10", "starting_structure": "a calculated one from the Alexandria database"}, "ground_state": {"method": "r²SCAN+rVV10", "program": "dft", "energy_above_hull_meV_per_atom": 0, "magnetic_order": "ferromagnetic", "kind_of_order_is_decided_in_this_method": false}, "notes_on_the_results": {"notes": ["Spin–orbit coupling takes much of r²SCAN+rVV10's gap, so this spectrum, which lacks it, may be far from the real one.", "Every transition is moved up by 1.09 eV, which makes the least direct gap 1.33 eV, as in HSE06. The band gap in HSE06 is 0.86 eV, and without phonons nothing is absorbed between the two.", "The transition across r²SCAN+rVV10's least direct gap, at the zone-boundary point k = (0.5, 0.5, −0.5), is weak: its Kane energy 2|p|²/m is 0.06 eV, as a mean over polarisations. The first transition at that point whose mean Kane energy is 1 eV or more lies 1.94 eV higher.", "Some polarisation reaches 1 per μm at 1.33 eV, and at 1.48 eV all of them do, a spread of 0.15 eV. The first polarisation lies at 34° from b and the last nearly perpendicular to the ab plane, 87° apart.", "Up to 8 eV, the mean ε₂, smoothed by 0.1 eV, has peaks of 11 at 1.6 eV and 7.4 at 4.8 eV.", "Light of 589 nm lies above the direct gap, so the index there is the real part of a complex one, which we haven't tested and which can change fast with the wavelength. The mean index rises by 0.0749 from 656 to 486 nm, for an Abbe number of 15.4, which doesn't count, since the crystal absorbs at or near those wavelengths.", "Sunlight (AM1.5G) offers 52.1 mA/cm² above the band gap of 0.86 eV, of which a film 500 nm thick on a mirror, with no reflection at its front, absorbs 34.8 by direct transitions. With only the radiative loss of a perfect absorber with that gap, a film's efficiency would be 18.1%. With so indirect a gap a real film also absorbs with a phonon's help, as silicon does, and could be far more efficient. That is as uncertain as the absorption near the edge.", "The shift exceeds the gap that it corrects, so the strength of the absorption near the edge is uncertain. Where that absorption is strong, the index is uncertain too, even at long wavelengths. In a magnet one shift for all transitions is crude, and those within an ion's own shell, which colour many such crystals, are missing. Its magnetic order, with its orbitals, has less symmetry than the given structure, and so adds to any difference between polarisations. Domains, or warmth, would average that part out. With Np, spin–orbit coupling could lower the edge by anything from almost nothing to about 1.2 eV, and no value from this spectrum is corrected for that. If p, d or f levels of Np and Te form a band edge, spin–orbit coupling mixes them, which can brighten a weak or forbidden transition, though not one that parity forbids, and can shrink the spread between polarisations. r²SCAN+rVV10 misplaces the f levels of Np, so the transitions from or to them are unreliable.", "The remaining notes are on the crystal's structure and ground state.", "A distortion to a lower symmetry strains the crystal by up to 0.4% and shifts atoms by up to 0.03 Å, which is averaged out in the structure that is given.", "Calculated moments can open a gap as narrow as this crystal's in one that is really a metal, as r²SCAN's do in TaSe₂, though a real gap may also be wider."]}, "run_times": {"this_property": ["HSE06 single point with band energies, 2 runs (12 atoms, 3×3×3 k-mesh, bands at 12 k-points, spin-polarised): 20 to 30 min each on 16 vCPUs.", "PBEsol+U single point, 2 runs (12 atoms, 8 k-points, spin-polarised): 22 s to 10 min each on 4 vCPUs (Intel Xeon).", "PBEsol+U search for the lowest filling of the orbitals (12 atoms, 8 k-points, spin-polarised, light settings): 6.6 min on 4 vCPUs (Intel Xeon).", "r²SCAN+rVV10 single point with independent-particle optics, with its SCF unconverged, 2 runs (12 atoms, 100 k-points, 90 empty bands, spin-polarised): 6.7 to 13 min each on 16 vCPUs (Intel Xeon).", "r²SCAN+rVV10 single point with independent-particle optics (12 atoms, 100 k-points, 90 empty bands, k·p interpolation between the k-points, spin-polarised): 34 min on 32 vCPUs (Intel Xeon).", "r²SCAN+rVV10 single point with independent-particle optics (12 atoms, 100 k-points, 1 k-point for the optics, 39 empty bands, spin-polarised): 6.2 min on 16 vCPUs (AMD EPYC).", "Together these used 39 vCPU-hours."]}}